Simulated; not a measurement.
{"material": "Ni2AuSn4", "structure_type": "space group R-3m", "space_group": "R-3m (166)", "method": "Plane-wave PAW DFT, on a perfect, fully ordered crystal. r²SCAN, PBEsol and RPBE each relaxed it at 0 K within its space group, and searched its primitive cell for a lower electronic or magnetic state. Each keeps its own lattice. The main method is r²SCAN, whose lattice and moments any further method takes, with no such search. Spin–orbit coupling is left out unless it's named. Each film or square line is a flawless single crystal at 295 K, with the bulk's bands, and with walls that are assumed to scatter every electron diffusely. Grain boundaries, liners, surface states and confinement are left out, so the narrowest widths only show that model's limit. It's solved in the relaxation-time approximation, in which each state takes the transport time of the nearest patch of the Fermi surface in the bulk's full Boltzmann solution for scattering by phonons. A mean is over 192 evenly spread orientations, as for long grains in series.", "lab_check": "This model passed its lab check on elemental metals' films. With diffuse faces the main method differed from 16 measured rises in resistivity of thin single-crystal films, of 6 elemental metals and nearly all from one laboratory, by 39% on average (12 too low), where our limit for passing is 50%, and gave about half of the one magnet's. It differed from 12 less certain values by a factor of 1.5 on average. An earlier study of this model missed a stricter limit on more films. Lines are unchecked. No compound has a firm check.", "conventional_cell_by_method": {"r²SCAN": {"a_A": 4.2382, "c_A": 26.6009}, "PBEsol": {"a_A": 4.218, "c_A": 26.4773}, "RPBE": {"a_A": 4.3368, "c_A": 27.2108}}, "primitive_cell_in_r²SCAN": {"vectors_A": [[2.1191, 1.2235, 8.867], [-2.1191, 1.2235, 8.867], [0.0, -2.4469, 8.867]], "fractional_sites": [["Ni", 0.0996, 0.0996, 0.0996], ["Ni", 0.9004, 0.9004, 0.9004], ["Au", 0.0, 0.0, 0.0], ["Sn", 0.2004, 0.2004, 0.2004], ["Sn", 0.7996, 0.7996, 0.7996], ["Sn", 0.3895, 0.3895, 0.3895], ["Sn", 0.6105, 0.6105, 0.6105]]}, "largest_difference_from_a_fuller_solution_on_the_Cartesian_axes_at_5_to_20_nm_percent": {"r²SCAN": 3.2, "PBEsol": 2.9, "RPBE": 3.3, "r²SCAN with spin–orbit coupling": 3.0}, "widths_nm": [2, 3, 4, 5, 7, 10, 15, 20, 30, 50], "mean_resistivity_uohm_cm": {"r²SCAN": {"bulk": 11.4, "film": [45.8, 35.6, 30.2, 26.8, 22.6, 19.4, 16.7, 15.3, 13.9, 12.9], "line": [91.2, 65.0, 51.7, 43.7, 34.5, 27.4, 21.9, 19.2, 16.4, 14.3]}, "PBEsol": {"bulk": 11.7, "film": [43.8, 34.3, 29.2, 26.0, 22.1, 19.1, 16.6, 15.3, 14.0, 13.0], "line": [84.6, 60.7, 48.6, 41.3, 32.8, 26.4, 21.4, 18.8, 16.3, 14.4]}, "RPBE": {"bulk": 14.7, "film": [48.8, 38.6, 33.1, 29.6, 25.5, 22.3, 19.7, 18.4, 17.0, 16.0], "line": [90.5, 65.6, 53.0, 45.3, 36.5, 29.8, 24.5, 21.9, 19.4, 17.4]}, "r²SCAN with spin–orbit coupling": {"bulk": 12.1, "film": [47.7, 37.2, 31.5, 28.0, 23.7, 20.3, 17.6, 16.1, 14.7, 13.6], "line": [94.7, 67.5, 53.8, 45.5, 35.9, 28.6, 23.0, 20.1, 17.3, 15.0]}}, "least_and_most_of_the_orientations_tried_in_r²SCAN_uohm_cm": {"film": {"5 nm": [15.5, 53.5], "10 nm": [11.9, 36.5], "20 nm": [9.88, 27.3]}, "line": {"5 nm": [25.2, 95.3], "10 nm": [16.9, 55.8], "20 nm": [12.4, 36.2]}}, "by_top_face_in_r²SCAN_uohm_cm": {"(0001), with the current along [11-20]": {"film": {"5 nm": 17.3, "10 nm": 12.8, "20 nm": 10.3}, "line": {"5 nm": 29.5, "10 nm": 18.6, "20 nm": 13.0}}, "(0001), with the current at right angles to [11-20]": {"film": {"5 nm": 17.3, "10 nm": 12.8, "20 nm": 10.3}, "line": {"5 nm": 25.9, "10 nm": 17.1, "20 nm": 12.5}}, "(10-10), with the current along [-12-10]": {"film": {"5 nm": 20.0, "10 nm": 14.1, "20 nm": 10.9}, "line": {"5 nm": 29.6, "10 nm": 18.6, "20 nm": 13.1}}, "(10-10), with the current at right angles to [-12-10]": {"film": {"5 nm": 53.5, "10 nm": 36.5, "20 nm": 27.3}, "line": {"5 nm": 95.3, "10 nm": 55.8, "20 nm": 36.2}}, "(11-20), with the current along [1-100]": {"film": {"5 nm": 15.9, "10 nm": 12.4, "20 nm": 10.3}, "line": {"5 nm": 25.9, "10 nm": 17.1, "20 nm": 12.5}}, "(11-20), with the current at right angles to [1-100]": {"film": {"5 nm": 49.7, "10 nm": 35.3, "20 nm": 26.9}, "line": {"5 nm": 95.3, "10 nm": 55.8, "20 nm": 36.2}}, "(10-11), with the current along [-12-10]": {"film": {"5 nm": 20.5, "10 nm": 14.3, "20 nm": 11.0}, "line": {"5 nm": 29.6, "10 nm": 18.6, "20 nm": 13.1}}, "(10-11), with the current at right angles to [-12-10]": {"film": {"5 nm": 52.8, "10 nm": 36.2, "20 nm": 27.0}, "line": {"5 nm": 93.3, "10 nm": 54.7, "20 nm": 35.5}}}, "mean_resistivity_of_a_10_nm_line": {"range_across_methods_as_percent_of_their_mean": 12.0, "over_copper's_in_the_same_functional": {"r²SCAN": 3.38, "PBEsol": 3.29, "RPBE": 3.43, "r²SCAN with spin–orbit coupling": 3.53}}, "mean_resistivity_of_a_5_nm_line": {"range_across_methods_as_percent_of_their_mean": 9.5, "over_copper's_in_the_same_functional": {"r²SCAN": 3.01, "PBEsol": 2.88, "RPBE": 2.94, "r²SCAN with spin–orbit coupling": 3.13}}, "run_times": ["r²SCAN relaxation of the crystal, with a search for lower electronic states, in the DFT code (7 atoms): 258 s on 32 vCPUs (Intel Xeon).", "PBEsol relaxation of the crystal, with a search for lower electronic states, in the DFT code (7 atoms): 136 s on 32 vCPUs (Intel Xeon).", "RPBE relaxation of the crystal, with a search for lower electronic states, in the DFT code (7 atoms): 171 s on 32 vCPUs (Intel Xeon).", "r²SCAN phonons and phonon-limited resistivity, in the DFT code (7 atoms): 4,162 s on 32 vCPUs (AMD EPYC).", "PBEsol phonons and phonon-limited resistivity, in the DFT code (7 atoms): 2,853 s on 32 vCPUs (AMD EPYC).", "RPBE phonons and phonon-limited resistivity, in the DFT code (7 atoms): 3,595 s on 32 vCPUs (Intel Xeon).", "phonons and phonon-limited resistivity in the DFT code, with no result as it passed its time limit: 43,204 s on 32 vCPUs (Intel Xeon).", "r²SCAN with spin–orbit coupling phonons and phonon-limited resistivity, in the DFT code (7 atoms): 1,355 s on one H100."]}